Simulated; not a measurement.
{"formula": "AcB12H12", "space_group": "P31c", "property": "magnetic moments under pressure", "method": {"name": "r²SCAN, from cells of slightly less and more volume with the shape and atoms relaxed, at 0 K", "program": "dft", "known_error": "In our tests of r²SCAN on three strongly magnetic metals, the net moment's fall with pressure was within 12% of the measured one in two of them, but three times too small in YFe₂, and in 29 crystals whose d ln m/d ln V was 1 or more, another meta-GGA found no magnetic order in half, and typically differed by a factor of two in the rest."}, "notes": ["The values leave out spin–orbit coupling.", "The remaining notes are on the crystal's structure and ground state.", "r²SCAN can give a metal moments that are too large, or that the real one lacks, and can choose the wrong order."], "caution": "Some of these results are doubtful; see the notes after them.", "values": {"log_moment_slope_with_log_volume": null, "hydrostatic_bulk_modulus_GPa": null}, "structure": {"cell": {"a": 7.167, "c": 11.218}, "sites": [["Ac", "2b", "1/3", "2/3", -0.0054], ["B", "6c", 0.078, 0.4696, 0.3456], ["B", "6c", 0.1339, 0.7236, 0.4021], ["B", "6c", 0.1751, 0.5428, 0.4929], ["B", "6c", 0.2127, 0.7048, 0.2542], ["H", "6c", 0.0034, 0.7713, 0.9226], ["H", "6c", 0.0713, 0.4583, 0.5805], ["H", "6c", 0.1006, 0.4304, 0.8189], ["H", "6c", 0.1243, 0.7341, 0.1709]], "relaxed_in": "r²SCAN", "starting_structure": "a guess, made by putting other elements into another crystal's structure, and relaxing or resizing it with learned potentials"}, "ground_state": {"method": "r²SCAN", "program": "dft", "energy_above_hull_meV_per_atom": 0, "magnetic_order": "ferromagnetic"}, "notes_on_the_results": {"notes": ["Under pressure the structure rearranges, with atoms moving by up to 0.15 Å, so the numbers that follow may be far off, and don't count as results. With 2% less and more volume (steps of 0.02 in ln V), and the shape and atoms relaxed, in the same magnetic order, the pressure changes by +0.56 and +0.02 GPa, which is a bulk modulus of 13.5 GPa. Each 1% of volume changes a by 0.54% and c by −0.08%. The moments are too weak for a slope, at 0.041 μB per atom. From the squeezed cell to the stretched one, the integral of the spin density's size is 0.041, 0.041 and 0.041 μB per atom.", "Its elastic constants didn't settle whether the structure is mechanically stable, and these results are for it with its symmetry kept.", "The remaining notes are on the crystal's structure and ground state.", "The ground state's Fermi level lies about 0.2 eV above a gap of about 5.7 eV, with 2 electrons between them for every 50 atoms. A functional without exact exchange, or a high symmetry, can spread out a carrier that the real crystal traps."]}, "run_times": {"this_property": ["r²SCAN relaxation in a fixed cell, 7 runs (50 atoms, 245 k-points, spin-polarised): from 8.2 min (8 steps) to 20 min (13 steps) on 16 vCPUs (Intel Xeon), summing to 89 min."]}}